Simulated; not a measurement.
{"formula": "MgHg2Se2S", "space_group": "Cmc2_1", "property": "quasiparticle band gap", "method": {"name": "G₀W₀ from r²SCAN, without phonons or spin–orbit coupling, but for the values that name the coupling", "program": "dft", "known_error": "In our tests on 16 semiconductors with heavy atoms, none an oxide, G₀W₀ from r²SCAN missed the measured band gap by 0.2 eV on average without spin–orbit coupling, and by 0.13 with it."}, "notes": ["For the gap with spin–orbit coupling, each band edge is moved as the coupling moves it in r²SCAN.", "The DFT code gives the quasiparticle levels, and our own scripts extrapolate them in plane waves and k-points and interpolate them onto a denser mesh of k-points."], "values": {"band_gap_eV": 1.47, "gap_type": "direct", "valence_top_at": "Γ", "conduction_bottom_at": "Γ", "least_direct_gap_eV": 1.47, "numerical_error_eV": 0.08, "quasiparticle_weight_at_valence_top": 0.74, "quasiparticle_weight_at_conduction_bottom": 0.78, "gap_between_the_same_states_in_r²SCAN_eV": 0.81, "gap_between_the_same_states_with_bare_exchange_eV": 6.2, "band_gap_with_spin_orbit_eV": 1.42, "least_direct_gap_with_spin_orbit_eV": 1.42}, "structure": {"cell": {"a": 12.689, "b": 7.304, "c": 6.915}, "sites": [["Mg", "4a", 0, 0.1529, 0], ["Hg", "8b", 0.1619, 0.3232, 0.4789], ["Se", "8b", 0.1591, 0.3288, 0.8652], ["S", "4a", 0, 0.1498, 0.3524]], "relaxed_in": "r²SCAN+rVV10", "starting_structure": "a calculated one from the Alexandria database"}, "ground_state": {"method": "r²SCAN+rVV10", "program": "dft", "energy_above_hull_meV_per_atom": 85, "band_gap_eV": 0.76, "band_gap_with_spin_orbit_eV": 0.71, "magnetic_order": "none"}, "notes_on_the_results": {"notes": ["G₀W₀ starts from r²SCAN without rVV10, whose gap on this structure is 0.81 eV.", "On 48 k-points, with the screening and the empty bands cut off at 100 eV, G₀W₀'s gap is an unconverged 1.29 eV. Extrapolating the mesh, from 24 and 48 points, changes that by +0.06 eV. Extrapolating the basis, by runs with harder PAW files and cutoffs of up to 260 eV on a coarser mesh, and by a remainder that is fitted to higher cutoffs in small cells, changes it by +0.12 eV. The numerical error is about ±0.08 eV, mostly from the k-mesh."]}, "run_times": {"this_property": ["G₀W₀@r²SCAN quasiparticle energies with their ground state, 2 runs (12 atoms): 42 s (24 k-points, 816 bands, 100 eV screening cutoff) and 74 s (6 k-points, 1,630 bands, 165 eV screening cutoff) on 16 vCPUs (AMD EPYC).", "G₀W₀@r²SCAN quasiparticle energies with their ground state, 2 runs (12 atoms): 49 s (48 k-points, 816 bands, 100 eV screening cutoff) and 3.0 min (6 k-points, 3,138 bands, 260 eV screening cutoff) on 60 vCPUs.", "G₀W₀@r²SCAN quasiparticle energies with their ground state, 2 runs (12 atoms, 6 k-points): 29 s (816 bands, 100 eV screening cutoff) and 48 s (871 bands, 105 eV screening cutoff) on 4 vCPUs (AMD EPYC).", "r²SCAN+rVV10 single point with band energies (12 atoms, 72 k-points, bands at 11 k-points): 16 s on 4 vCPUs (AMD EPYC).", "r²SCAN single point, 2 runs (12 atoms): 12 s (36 k-points) and 21 s (120 k-points) on 4 vCPUs.", "r²SCAN single point with band energies, 2 runs (12 atoms, 72 k-points): 14 s (bands at 4 k-points) and 34 s (bands at 84 k-points) on 4 vCPUs (AMD EPYC).", "r²SCAN+SOC single point with band energies (12 atoms, 60 k-points, with a search for the band edges over many further k-points): 4 s on one H100 GPU.", "Together these used 4.6 vCPU-hours and 4 s of an H100."]}}